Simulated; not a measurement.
{"fragment": "AlI3", "formula": "AlI3", "covered_by": "acac*, 5 in the cell, or 2.5 a nm²", "abbreviations": {"acac": "acetylacetonate, C5H7O2"}, "face": "Al₃Sc(111)", "about": "Part of a network of reactions for the thermal atomic layer deposition of Al3Sc on itself. The slab was cut from the crystal at rev-vdW-DF2's lattice (a = 4.094 Å), and is 7.3 Å thick, with its lowest 50% of atoms held and Al and Sc outermost. In rev-vdW-DF2 it had the lowest surface energy of 9 endings of 5 low-index faces that aren't polar, each in its smallest cell, at chemical potentials midway between those of the film's equilibria with its two neighbouring solids. In rev-vdW-DF2's tests of this slab with Cl, CO and an adatom, a finer k-mesh than the energies' moved an energy of adsorption by up to 0.03 eV (2.3%), a wider cell (where the site was the same) by 0.04 eV (2.8%), and more held layers by 0.11 eV (7.6%), where the percentages are of those energies' mean size.", "method": "Plane-wave PAW DFT in our DFT code. rev-vdW-DF2 made the structures and vibrations, from starts that learned potentials proposed, and r²SCAN+rVV10, optB88-vdW and RPBE are single points on those structures. optB88-vdW is close kin to rev-vdW-DF2, so their agreement shows little. RPBE has no dispersion, so it binds large fragments too weakly, to the slab and to each other. A star marks what is adsorbed. Energies are electronic, with no zero-point energy unless they say so. PET-MAD ran with D3 dispersion. The slab is Al84Sc28, with its lowest 56 atoms held, in a cell of 2.03 nm² by 27.5 Å, with a dipole correction. Its k-mesh is 2×2 shifted for structures and 2×2 shifted for energies, which are extrapolated from a Gaussian smearing of 0.2 eV. Each energy had a search for lower electronic states. rev-vdW-DF2's also tested for a magnet, and the other methods have spin only where it found one. In a bond or a structure the slab's atoms are marked (s) and the layer's (l), and z is from the slab's highest atom under the layer alone. Atoms count as bonded within 1.22 times the sum of their covalent radii plus 0.1 Å, and hollows of different stacking aren't told apart. Wavenumbers are with the slab held still, so by the reduced mass the stretch of a bond to one of its atoms is too low, by up to about half where that atom is much the lighter. The layer is held still too, so the stretch of a heavy atom's bond to one of its light atoms can be several times too low. The layer's copies are spectators, and whatever the equation names is added to them. Every structure has that same count, which stay whole on the slab but are arranged anew, and its energy is taken against the layer alone, as its own search arranged it, which needn't be the lowest way. What is added can squeeze the spectators into the rest of a small cell, which can cost more than on a wide face at this coverage. Only a metal atom that is added, bare or in a complex, may bond to spectators, and not if one of its ligands is their like. Any other bond to one counts as another species, and so as another step. Whether such a layer would form, or last at a process's temperature, isn't tested here.", "the_layer_alone_in_rev-vdW-DF2": {"copies_by_their_bonds": {"C to 1 Al; O to 1 Al and 1 Sc (×2)": 3, "C to 1 Al; O to 1 Al and 1 Sc; O to 2 Al and 1 Sc": 1, "O to 1 Al and 1 Sc; O to 1 Sc": 1}}, "known_errors": ["Against 9 binding energies of H, O and small molecules on Ru, Rh and Ir, derived from measurements, the mean absolute error was 0.33 eV (29% of the mean size) in rev-vdW-DF2, 0.49 (43%) in r²SCAN+rVV10, 0.33 (29%) in optB88-vdW and 0.29 (25%) in RPBE. In rev-vdW-DF2, all of them were too strong. RPBE's error is mostly that of NH₃ and two alkanes, which it binds too weakly or not at all. In rev-vdW-DF2, 7 differences between them of over 0.2 eV (0.61 on average) were 25% off, and 100% had the right sign. So rev-vdW-DF2 missed our pass mark (0.2 eV and 25%, with differences under 50% off and 85% right in sign). Trends between faces are barely tested. No measured case had a halogen, a precursor or a large ligand, or was on Mo or a compound.", "In all 26 whole reactions that were checked against tabulated enthalpies (of metal halides, carbonyls and RuO₄), all four methods put the way from the gaseous precursor to the film too far uphill, by a mean 1.6 to 1.9 eV a molecule (47% to 57% of the mean size). Their spread doesn't show this error, and how it's shared among the steps is unknown.", "That check is of clean faces. Among spectators only two values were checked, water's binding among O on Ru and CO's barrier to burning among O on Rh (with 0.44 of a layer, against the measured 0.5), and the mean absolute error was 0.18 eV (20% of the mean size) in rev-vdW-DF2, 0.33 (37%) in r²SCAN+rVV10, 0.18 (21%) in optB88-vdW and 0.27 (30%) in RPBE. These are too few for a pass.", "A lower arrangement may exist. A fragment that is no step's reactant has seldom had such a start.", "Of 161 random states and tops on covered faces, a search twice as long from another seed found one lower by over 0.1 eV for 29 (18%), by 1.12 eV at most, and only a higher one for 25. It found one for 1 of the 2 that had none.", "In 14 random cases with no spin in the narrower cells, VASP's r²SCAN+rVV10 gave the saddles' heights over their two ends within 0.008 eV of this program's on average (1.0% of their mean size), and 0.04 eV at worst."], "search": "The learned potential PET-MAD relaxed 56 starts, and then 32 changes to the lowest. The starts brought the free molecule down onto the layer or into a hole in it, or took its poses from the clean face, so a lower form may lie behind a barrier. Some were set aside, as a spectator broke up (7 starts); it broke up (3 starts); two spectators came within bonding distance (1 start). Another learned potential relaxed the lowest again. DFT relaxed 6 of the proposed structures. The given state is from one that was taken from the path of a step.", "reaction": "AlI3(g) → AlI3*", "its_energy_eV": {"covered": {"rev-vdW-DF2": -1.57, "r²SCAN+rVV10": -1.66, "optB88-vdW": -1.64, "RPBE": 1.01, "range": "2.67 eV, 182% of their mean size (0.09 eV without RPBE)", "signs": "differ, but only by RPBE's"}, "clean": {"rev-vdW-DF2": -2.52, "r²SCAN+rVV10": -2.53, "optB88-vdW": -2.54, "RPBE": -1.27}}, "rise_from_the_clean_face_eV": {"rev-vdW-DF2": 0.95, "r²SCAN+rVV10": 0.87, "optB88-vdW": 0.9, "RPBE": 2.29, "range": "1.42 eV, 113% of their mean size (0.08 eV without RPBE)", "signs": "agree"}, "in_rev-vdW-DF2": {"bonded": "Al to 3 Al; I to 1 Sc (×2)", "bonded_on_the_clean_face": "Al to 2 Al and 1 Sc; I to 1 Sc (×3)", "bonds_to_the_slab_Å": {"Al1–Al(s)": [2.62, 2.76, 2.81], "I2–Sc(s)": [3.07], "I3–Sc(s)": [3.08]}, "own_bonds_Å": {"Al1–I2": 2.8, "Al1–I3": 2.84, "Al1–I4": 2.61}, "bader_charge_e": -0.91, "bader_charges_e": {"Al1": 1.11, "I2": -0.69, "I3": -0.64, "I4": -0.69}, "work_function_eV": {"the_layer_alone": 3.25, "with_it": 3.45}, "wavenumbers_cm-1": "31 33 42 54 62 69 70 83 93 162 174 309", "to_the_nearest_spectators_Å": ["I2–H(l) 2.88", "I3–H(l) 2.88", "I2–H(l) 3.13"], "structure_Å": "Al1 0.00 0.00 1.71; I2 1.39 2.19 2.76; I3 1.68 -2.07 2.67; I4 -1.75 -0.30 3.61; Al(s) 1.37 -0.34 -0.50; Al(s) -1.45 -1.19 -0.39; Al(s) -0.88 1.52 -0.42; Sc(s) 1.82 2.41 -0.27; Sc(s) 0.76 -3.12 -0.08; H(l) 3.49 0.24 3.05; H(l) 0.79 -4.76 3.21; H(l) -0.42 4.63 3.54"}, "notes": ["Some of the clean face's values are from a cell of another width."], "doubts": ["Some of these results are doubtful; see the notes after them."], "notes_on_the_results": {"doubts": ["In rev-vdW-DF2 1 of 6 starts of AlI3* didn't stay as they were. The lowest of those became AlI* + 2 I*, 0.61 eV below the given state, which may be short-lived."]}, "run_times": ["a search for a fragment's layers with the learned potential PET-MAD (252 atoms): 11,792 s on 16 vCPUs (AMD EPYC).", "anneals by molecular dynamics, and relaxations with a learned potential, and not DFT (182 atoms): 120 s on one shared H100.", "relaxations with a learned potential, and not DFT, 2 runs (182 to 186 atoms): 3 s each on one shared H100.", "rev-vdW-DF2 relaxation of a slab in our DFT code, 11 runs (182 to 186 atoms): 227 to 1,245 s each on 16 vCPUs (AMD EPYC, Intel Xeon).", "rev-vdW-DF2 single point on a slab in our DFT code, with a search for lower electronic states, 5 runs (182 to 186 atoms): 51 to 1,197 s each on 16 vCPUs (AMD EPYC, Intel Xeon).", "a search for a fragment's poses with the learned potential PET-MAD (116 atoms): 979 s on 16 vCPUs (AMD EPYC).", "a search for a fragment's poses among spectators with the learned potential PET-MAD (186 atoms): 2,248 s on 16 vCPUs (AMD EPYC).", "r²SCAN+rVV10 single point on a slab in our DFT code, with a search for lower electronic states, 3 runs (182 to 186 atoms): 183 to 463 s each on 16 vCPUs (AMD EPYC, Intel Xeon).", "optB88-vdW single point on a slab in our DFT code, with a search for lower electronic states, 3 runs (182 to 186 atoms): 94 to 153 s each on 16 vCPUs (AMD EPYC, Intel Xeon).", "RPBE single point on a slab in our DFT code, with a search for lower electronic states, 3 runs (182 to 186 atoms): 38 to 181 s each on 16 vCPUs (AMD EPYC, Intel Xeon).", "rev-vdW-DF2 force constants of an adsorbate by finite differences in our DFT code (186 atoms): 941 s on 16 vCPUs (Intel Xeon).", "rev-vdW-DF2 relaxation with a molecule's height held in our DFT code, with the learned potential PET-MAD choosing the steps, 2 runs (186 atoms): 401 to 606 s each on 16 vCPUs (AMD EPYC)."]}